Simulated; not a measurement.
{"formula": "Bi2CoFeO6", "space_group": "P4mm", "property": "band gap and magnetic moments under pressure", "method": {"name": "r²SCAN+U (U = 2.3 eV on Co and 2.5 eV on Fe), from cells of slightly less and more volume with the shape and atoms relaxed, at 0 K", "program": "dft", "known_error": "In our tests of r²SCAN on nine mostly stiff crystals without moments, the gap's dE/d ln V was on average 1.0 eV from the measured one and its dE/dP 7 meV per GPa, though a soft crystal's error per GPa can be many times that, and those tests say nothing of a magnet's slopes."}, "notes": ["The slopes leave out spin–orbit coupling, which can change them.", "The remaining notes are on the crystal's structure and ground state.", "In our tests on oxides, the gap in r²SCAN with a U missed measured ones by 0.5 eV on average, and was about as often too wide as too narrow.", "With spin–orbit coupling a gap in r²SCAN+U is usually too narrow, so it needn't be nearer the real one than the gap without.", "r²SCAN+U can choose the wrong magnetic order, or give one to a crystal that really has none."], "caution": "Some of these results are doubtful; see the notes after them.", "structure": {"cell": {"a": 3.721, "c": 9.536}, "sites": [["Bi", "1a", 0, 0, 0], ["Bi", "1a", 0, 0, 0.4936], ["Co", "1b", 0.5, 0.5, 0.2123], ["Fe", "1b", 0.5, 0.5, 0.7105], ["O", "1b", 0.5, 0.5, 0.3971], ["O", "1b", 0.5, 0.5, 0.9004], ["O", "2c", 0.5, 0, 0.1383], ["O", "2c", 0.5, 0, 0.6327]], "relaxed_in": "r²SCAN+U (U = 2.3 eV on Co and 2.5 eV on Fe)", "starting_structure": "a calculated one from the Materials Project"}, "values": {"gap_slope_with_pressure_meV_per_GPa": 6.1, "gap_slope_with_log_volume_eV": -0.56, "least_direct_gap_slope_with_log_volume_eV": 0.64, "log_moment_slope_with_log_volume": 0.17, "hydrostatic_bulk_modulus_GPa": 90.4}, "ground_state": {"method": "r²SCAN+U", "program": "dft", "energy_above_hull_meV_per_atom": 34, "band_gap_eV": 1.89, "band_gap_with_spin_orbit_eV": 1.64, "magnetic_order": "antiferromagnetic"}, "notes_on_the_results": {"notes": ["With 2% less and more volume (steps of 0.02 in ln V), and the shape and atoms relaxed, in the same magnetic order, the pressure changes by +1.90 and −1.72 GPa, which is a bulk modulus of 90.4 GPa. Each 1% of volume changes a by 0.19% and c by 0.63%.", "The r²SCAN+U gap changes by +15 meV when squeezed and by −7 meV when stretched, so dE/d ln V is −0.56 eV and dE/dP is 6.1 meV per GPa. The two sides differ, so that slope is rough.", "The least direct gap changes by −11 meV when squeezed and by +15 meV when stretched, so its dE/d ln V is 0.64 eV and its dE/dP is −7.1 meV per GPa.", "The integral of the spin density's size, which is 0.82 μB per atom, changes by −0.34% when squeezed and by +0.34% when stretched, so d ln m/d ln V is 0.17.", "Its elastic constants didn't settle whether the structure is mechanically stable, and these results are for it with its symmetry kept.", "A slope of under 1 eV in the volume is within the method's error, so even its sign is unsure."]}, "run_times": {"this_property": ["r²SCAN+U relaxation in a fixed cell, 7 runs (20 atoms, 150 k-points, spin-polarised): from 14 s (1 step) to 35 s (5 steps) on 16 vCPUs (AMD EPYC), summing to 2.6 min.", "r²SCAN+U single point with band energies, 3 runs (20 atoms, 150 k-points, bands at 16 k-points, spin-polarised): 14 to 18 s each on 16 vCPUs (AMD EPYC), summing to 48 s.", "Together these used 55 vCPU-minutes."]}}